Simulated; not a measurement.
{"formula": "In4GeSb2Te", "space_group": "I-42m", "property": "vacancy", "of": {"defect": "Te vacancy", "charge": 0}, "method": {"name": "r²SCAN+rVV10 supercell, relaxed in a fixed cell", "program": "dft", "known_error": "In 25 pure metals the vacancy's energy was 0.3 eV from the measured one on average and up to 1.1 eV off, and five vacancies other than O's in compounds with a gap were 0.2 to 1.1 eV too low; no alloy or metallic compound was checked, and of magnetic compounds only two oxides, whose O vacancies were 0.3 and 0.9 eV too high."}, "notes": ["It is in a supercell of 64 atoms that repeats every 12.9 Å.", "In the compound the chemical potential of Te is at most its element's, and wherever it is lower, the vacancy costs less by as much.", "Only the neutral defect was calculated, though in a crystal with a gap a charged one may cost less.", "The values leave out spin–orbit coupling.", "The remaining notes are on the crystal's structure and ground state.", "Without spin–orbit coupling, a narrow gap in r²SCAN+rVV10 of a compound of Sb, Te, Hg or Tl can be too wide as well as too narrow.", "With spin–orbit coupling a gap in r²SCAN+rVV10 is usually too narrow, so it needn't be nearer the real one than the gap without."], "caution": "Some of these results are doubtful; see the notes after them.", "structure": {"cell": {"a": 6.442, "c": 12.903}, "sites": [["In", "8i", 0.2283, 0.2283, 0.1225], ["Ge", "2a", 0, 0, 0], ["Sb", "4d", 0, 0.5, 0.25], ["Te", "2b", 0, 0, 0.5]], "relaxed_in": "r²SCAN+rVV10", "starting_structure": "a calculated one from the Materials Project"}, "values": {"formation_energy_with_its_atom_put_in_its_element_eV": 3.01, "element_as": "trigonal Te (space group P3_121)", "change_of_net_moment_muB": 0.0}, "ground_state": {"method": "r²SCAN+rVV10", "program": "dft", "energy_above_hull_meV_per_atom": 6, "magnetic_order": "none"}, "notes_on_the_results": {"notes": ["With no atom moved, it would take 3.14 eV in a run without spin, and perhaps far less with spin. In the unrelaxed cell, electrons or holes crowd the bands, for which our own rough estimate has taken 0.29 eV off. Without such corrections, relaxing gains 0.42 eV.", "Relaxing moves the nearest atoms: 4 In by between 0.80 Å inwards and 0.31 Å outwards. The only distance that shortens by 0.4 Å or more, to under 3.6 Å, is In–In, from 4.95 to 3.36 Å.", "The crystal's gap in r²SCAN+rVV10 is 0.14 eV, and the vacancy leaves no level deep in it, and no free electrons or holes. Its filled levels lie in the valence band or near it, so any electrons that it frees lie that low, which doesn't rule out a deep donor.", "One Te lies 9.1 Å away, about as far as the supercell reaches, yet its bond to one In, which is 6.8 Å from the defect, goes from 2.94 to 3.09 Å. So the distortion may be that of the defect and its copies together, and a lone one's may differ. A learned potential (PET-OMat) gave DFT its first guess. It also pushed the atoms around this vacancy to look for other minima, and the lowest that it reached in that way led DFT to the form that counts. Such a search can miss a still lower one. Also relaxed: the same site from its first guess, 0.17 eV higher (its largest move is In's 0.35 Å)."]}, "run_times": {"this_property": ["The learned potential PET-OMat, relaxations of a supercell with a vacancy (63 atoms, 1 defect position): 28 s on 16 vCPUs (Intel Xeon).", "r²SCAN+rVV10 relaxation in a fixed cell, 4 runs (9 k-points, 6 steps): from 49 s (63 atoms) to 69 s (64 atoms) on 16 vCPUs (AMD EPYC), summing to 4.1 min.", "r²SCAN+rVV10 single point, 8 runs (63 atoms): from 26 s (9 k-points) to 72 s (9 k-points, spin-polarised) on 16 vCPUs (AMD EPYC), summing to 7.1 min.", "r²SCAN+rVV10 single point, 2 runs (8 atoms): 12 s (72 k-points) and 15 s (128 k-points) on 4 vCPUs (AMD EPYC).", "Together these used 3.1 vCPU-hours.", "Its runs, timed or not, include those on the perfect crystal, but not any shared ones behind its element's energy."]}}